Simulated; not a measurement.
{"layers_of": "Ni", "formula": "Ni", "series": "Only the coverage changes.", "face": "NiAl(100)", "about": "Part of a network of reactions for the thermal atomic layer deposition of NiAl on itself. The slab was cut from the crystal at rev-vdW-DF2's lattice (a = 2.881 Å), and is 8.6 Å thick, with its lowest 57% of atoms held and Al outermost. In rev-vdW-DF2 its surface energy is 26% above that of the lowest face that was tried, (110), at chemical potentials midway between those of the film's equilibria with its two neighbouring solids. In rev-vdW-DF2's tests of this slab with Cl, CO and an adatom, a finer k-mesh than the energies' moved an energy of adsorption by up to 0.02 eV (1.4%), a wider cell (where the site was the same) by 0.007 eV (0.4%), and more held layers by 0.03 eV (1.9%), where the percentages are of those energies' mean size.", "method": "Plane-wave PAW DFT in our DFT code. rev-vdW-DF2 made the structures and vibrations, from starts that learned potentials proposed, and r²SCAN+rVV10, optB88-vdW and RPBE are single points on those structures. optB88-vdW is close kin to rev-vdW-DF2, so their agreement shows little. RPBE has no dispersion, so it binds large fragments too weakly, to the slab and to each other. A star marks what is adsorbed. Energies are electronic, with no zero-point energy unless they say so. PET-MAD ran with D3 dispersion. The slab is Al48Ni36, with its lowest 48 atoms held, in a cell of 1.00 nm² by 25 Å, with a dipole correction. Its k-mesh is 2×2 shifted for structures and 3×3 shifted for energies, which are extrapolated from a Gaussian smearing of 0.2 eV. Each energy had a search for lower electronic states. rev-vdW-DF2's also tested for a magnet, and the other methods have spin only where it found one. But r²SCAN+rVV10, which favours magnets, was tried with spin on this layer in any case. Each layer is the lowest that was found with every copy whole and touching the slab, and with no atom of the slab over about 1.8 Å from its site. It has to repeat with the cell, so an order that doesn't fit is missed. Copies may not come within bonding distance, of about 1.25 single bonds, except by metal, Si or B atoms, or as bare P. Nothing here tests a layer against breaking up, or against a compound of the film.", "known_errors": ["Against 9 binding energies of H, O and small molecules on Ru, Rh and Ir, derived from measurements, the mean absolute error was 0.33 eV (29% of the mean size) in rev-vdW-DF2, 0.49 (43%) in r²SCAN+rVV10, 0.33 (29%) in optB88-vdW and 0.29 (25%) in RPBE. In rev-vdW-DF2, all of them were too strong. RPBE's error is mostly that of NH₃ and two alkanes, which it binds too weakly or not at all. In rev-vdW-DF2, 7 differences between them of over 0.2 eV (0.61 on average) were 25% off, and 100% had the right sign. So rev-vdW-DF2 missed our pass mark (0.2 eV and 25%, with differences under 50% off and 85% right in sign). Trends between faces are barely tested. No measured case had a halogen, a precursor or a large ligand, or was on Mo or a compound.", "Against the 7 densest layers seen in vacuum on Ru and Rh, the mean absolute error was 0.10 of a layer (17% of the mean size) in rev-vdW-DF2, 0.14 (23%) in r²SCAN+rVV10, 0.10 (17%) in optB88-vdW and 0.08 (14%) in RPBE. Ours end where one more molecule binds by under 30 kT, partly at assumed temperatures, and Cl's and Br's were 56% and 31% too dense in rev-vdW-DF2, though slow sticking may limit the measured ones. Against 2 measured falls of binding with coverage on Ru, the mean absolute error was 0.18 eV (41% of the mean size) in rev-vdW-DF2, 0.15 (34%) in r²SCAN+rVV10, 0.18 (40%) in optB88-vdW and 0.07 (16%) in RPBE. So rev-vdW-DF2 met our pass mark (20% in the layers, and 0.2 eV and 50% in the falls). No measured case was of a large ligand, or on Mo or a compound.", "For 42 random fragments and faces, a search twice as long from another seed differed by 0.010 eV a copy on average over 216 counts (4% of their mean change with coverage), and 0.24 at worst, where no atom of the slab had moved by over 0.8 Å. Where one had, it was 0.037 eV a copy on average over 69 counts (11% of their mean change with coverage), and 0.23 at worst.", "In 54 random cases with no spin in the narrower cells, VASP's r²SCAN+rVV10 gave the changes in a copy's mean energy with coverage within 0.011 eV of this program's on average (2.4% of their mean size), and 0.05 eV at worst."], "search": "At each count the learned potential PET-MAD began 64 to 96 relaxations, of ordered and random arrangements and of changes to the lowest. Another learned potential also ranked the lowest, with short anneals. DFT relaxed up to 4 of each count, and a lower one may exist.", "reaction": "Ni(solid) → Ni*", "how_to_read": "A further copy's energy is the mean for those added since the row before. Structures have z from the clean slab's highest atom. Only the last listed copy vibrates, with everything else still, and it needn't be a typical one.", "clean_face_in_rev-vdW-DF2": {"sides_Å": [[10.39, 0.0], [-3.99, 9.59]], "repeats_of_its_smallest_cell": 12, "work_function_eV": 4.22, "highest_atoms_Å": "Ni 2.40 8.79 -1.36; Ni 4.79 7.19 -1.37; Ni 7.19 5.59 -1.36; Ni -1.60 7.99 -1.37; Ni 0.80 6.39 -1.37; Ni 3.20 4.79 -1.37; Ni 5.59 3.20 -1.37; Ni 7.99 1.60 -1.36; Ni -0.80 4.00 -1.36; Ni 1.60 2.40 -1.36; Ni 3.99 0.80 -1.37; Ni 0.00 0.00 -1.37; Al 2.80 6.79 0.00; Al 5.19 5.19 0.00; Al 7.59 3.59 0.00; Al -1.20 5.99 0.00; Al 1.20 4.40 0.00; Al 3.60 2.80 0.00; Al 5.99 1.20 0.00; Al 4.39 9.19 0.00; Al -0.40 2.00 0.00; Al 2.00 0.40 0.00; Al 0.40 8.39 0.00; Al 6.79 7.59 0.00"}, "layers": [{"copies": 1, "per_nm²": 1.0, "each_further_copy_eV": {"rev-vdW-DF2": -0.21, "r²SCAN+rVV10": -0.05, "optB88-vdW": -0.28, "RPBE": -0.38, "range": "0.33 eV, 143% of their mean size (0.23 eV without RPBE)", "signs": "agree"}, "in_rev-vdW-DF2": {"copies_by_their_bonds": {"Ni to 4 Al": 1}, "bonds_to_the_slab_Å": {"Ni–Al": "2.36"}, "mean_bader_charge_e": -1.74, "work_function_eV": 4.38, "largest_move_of_a_slab_atom_Å": 0.16, "the_last_copy's_wavenumbers_cm-1": "165 166 167", "structure_Å": "Ni 3.99 0.80 1.32"}}, {"copies": 4, "per_nm²": 4.0, "each_further_copy_eV": {"rev-vdW-DF2": -0.45, "r²SCAN+rVV10": -0.32, "optB88-vdW": -0.47, "RPBE": -0.56, "range": "0.24 eV, 53% of their mean size (0.15 eV without RPBE)", "signs": "agree"}, "mean_of_all_copies_eV": {"rev-vdW-DF2": -0.39, "r²SCAN+rVV10": -0.26, "optB88-vdW": -0.43, "RPBE": -0.52}, "in_rev-vdW-DF2": {"copies_by_their_bonds": {"Ni to 4 Al and 1 Ni": 4}, "bonds_to_the_slab_Å": {"Ni–Al": "2.33 to 2.41", "Ni–Ni": "2.76"}, "to_the_nearest_other_copy_Å": "2.62", "contacts_of_bonding_length_between_copies": {"Ni–Ni": 4}, "mean_bader_charge_e": -1.36, "work_function_eV": 4.77, "largest_move_of_a_slab_atom_Å": 0.18, "the_last_copy's_wavenumbers_cm-1": "165 183 185", "structure_Å": "Ni 6.57 9.63 1.23; Ni 3.82 0.76 1.23; Ni 1.63 2.22 1.23; Ni -1.63 8.17 1.23"}}, {"copies": 6, "per_nm²": 6.0, "each_further_copy_eV": {"rev-vdW-DF2": -0.31, "r²SCAN+rVV10": -0.19, "optB88-vdW": -0.34, "RPBE": -0.43, "range": "0.24 eV, 76% of their mean size (0.15 eV without RPBE)", "signs": "agree"}, "mean_of_all_copies_eV": {"rev-vdW-DF2": -0.36, "r²SCAN+rVV10": -0.23, "optB88-vdW": -0.4, "RPBE": -0.49}, "in_rev-vdW-DF2": {"copies_by_their_bonds": {"Ni to 4 Al": 6}, "bonds_to_the_slab_Å": {"Ni–Al": "2.33 to 2.41"}, "to_the_nearest_other_copy_Å": "2.62 to 2.67", "contacts_of_bonding_length_between_copies": {"Ni–Ni": 7}, "mean_bader_charge_e": -1.29, "work_function_eV": 4.87, "largest_move_of_a_slab_atom_Å": 0.2, "the_last_copy's_wavenumbers_cm-1": "162 163 181", "structure_Å": "Ni 7.90 1.66 1.26; Ni -1.00 3.93 1.25; Ni 7.20 5.38 1.25; Ni 2.38 9.00 1.25; Ni 4.20 0.87 1.25; Ni 5.68 3.14 1.26"}}, {"copies": 8, "per_nm²": 8.0, "each_further_copy_eV": {"rev-vdW-DF2": -0.21, "r²SCAN+rVV10": -0.09, "optB88-vdW": -0.21, "RPBE": -0.33, "range": "0.24 eV, 114% of their mean size (0.12 eV without RPBE)", "signs": "agree"}, "mean_of_all_copies_eV": {"rev-vdW-DF2": -0.32, "r²SCAN+rVV10": -0.2, "optB88-vdW": -0.35, "RPBE": -0.45}, "in_rev-vdW-DF2": {"copies_by_their_bonds": {"Ni to 4 Al": 8}, "bonds_to_the_slab_Å": {"Ni–Al": "2.38 to 2.40"}, "to_the_nearest_other_copy_Å": "2.65", "contacts_of_bonding_length_between_copies": {"Ni–Ni": 4}, "mean_bader_charge_e": -1.17, "work_function_eV": 4.9, "largest_move_of_a_slab_atom_Å": 0.16, "the_last_copy's_wavenumbers_cm-1": "147 164 175", "structure_Å": "Ni 7.89 1.66 1.29; Ni -1.50 7.93 1.29; Ni -0.89 4.06 1.29; Ni 7.28 5.53 1.29; Ni 2.30 8.85 1.29; Ni 4.09 0.73 1.29; Ni 5.69 3.13 1.28; Ni 0.70 6.45 1.29"}}, {"copies": 10, "per_nm²": 10.0, "each_further_copy_eV": {"rev-vdW-DF2": -0.14, "r²SCAN+rVV10": -0.05, "optB88-vdW": -0.15, "RPBE": -0.25, "range": "0.20 eV, 136% of their mean size (0.10 eV without RPBE)", "signs": "agree"}, "mean_of_all_copies_eV": {"rev-vdW-DF2": -0.29, "r²SCAN+rVV10": -0.17, "optB88-vdW": -0.31, "RPBE": -0.41}, "in_rev-vdW-DF2": {"copies_by_their_bonds": {"Ni to 4 Al": 8, "Ni to 4 Al and 1 Ni": 2}, "bonds_to_the_slab_Å": {"Ni–Al": "2.36 to 2.43", "Ni–Ni": "2.74"}, "to_the_nearest_other_copy_Å": "2.72 to 2.76", "contacts_of_bonding_length_between_copies": {"Ni–Ni": 7}, "mean_bader_charge_e": -1.12, "work_function_eV": 4.94, "largest_move_of_a_slab_atom_Å": 0.17, "the_last_copy_is_bonded": "Ni to 4 Al and 1 Ni", "the_last_copy's_wavenumbers_cm-1": "149 159 174", "structure_Å": "Ni 4.08 0.68 1.31; Ni 5.58 3.20 1.31; Ni 7.18 5.60 1.31; Ni -1.45 7.95 1.31; Ni 0.81 6.38 1.31; Ni 2.41 8.78 1.31; Ni 7.90 1.72 1.31; Ni -0.95 4.03 1.31; Ni 3.24 4.86 1.29; Ni 4.75 7.13 1.29"}}, {"copies": 12, "per_nm²": 12.1, "each_further_copy_eV": {"rev-vdW-DF2": -0.2, "r²SCAN+rVV10": -0.17, "optB88-vdW": -0.2, "RPBE": -0.33, "range": "0.16 eV, 71% of their mean size (0.03 eV without RPBE)", "signs": "agree"}, "mean_of_all_copies_eV": {"rev-vdW-DF2": -0.27, "r²SCAN+rVV10": -0.17, "optB88-vdW": -0.29, "RPBE": -0.4}, "in_rev-vdW-DF2": {"copies_by_their_bonds": {"Ni to 4 Al": 12}, "bonds_to_the_slab_Å": {"Ni–Al": "2.40"}, "to_the_nearest_other_copy_Å": "2.88", "mean_bader_charge_e": -1.04, "work_function_eV": 4.96, "largest_move_of_a_slab_atom_Å": 0.12, "the_last_copy's_wavenumbers_cm-1": "147 149 167", "structure_Å": "Ni 3.99 0.80 1.34; Ni 5.59 3.20 1.34; Ni 7.19 5.59 1.34; Ni -1.60 7.99 1.34; Ni 0.80 6.39 1.34; Ni 2.40 8.79 1.34; Ni 7.99 1.60 1.34; Ni -0.80 3.99 1.34; Ni 3.20 4.79 1.34; Ni 4.79 7.19 1.34; Ni 1.60 2.39 1.34; Ni 0.00 0.00 1.34"}}, {"copies": 14, "per_nm²": 14.1, "each_further_copy_eV": {"rev-vdW-DF2": 0.43, "r²SCAN+rVV10": 0.45, "optB88-vdW": 0.42, "RPBE": 0.42, "range": "0.03 eV, 7% of their mean size (0.03 eV without RPBE)", "signs": "agree"}, "mean_of_all_copies_eV": {"rev-vdW-DF2": -0.17, "r²SCAN+rVV10": -0.08, "optB88-vdW": -0.19, "RPBE": -0.28}, "in_rev-vdW-DF2": {"copies_by_their_bonds": {"Ni to 4 Al": 12, "Ni to 1 Al": 2}, "bonds_to_the_slab_Å": {"Ni–Al": "2.36 to 2.55"}, "to_the_nearest_other_copy_Å": "2.37 to 2.85", "contacts_of_bonding_length_between_copies": {"Ni–Ni": 11}, "mean_bader_charge_e": -0.88, "work_function_eV": 4.95, "moment_of_the_cell_μB": 1.33, "largest_move_of_a_slab_atom_Å": 0.15, "the_last_copy_is_bonded": "Ni to 1 Al", "the_last_copy's_wavenumbers_cm-1": "167 171 175", "structure_Å": "Ni 4.01 0.81 1.34; Ni 5.59 3.18 1.34; Ni 7.12 5.61 1.36; Ni -1.65 8.05 1.36; Ni 0.78 6.38 1.34; Ni 2.45 8.73 1.36; Ni 8.06 1.58 1.36; Ni -0.80 4.01 1.34; Ni 3.19 4.78 1.30; Ni 4.65 6.97 1.34; Ni 1.61 2.41 1.30; Ni 0.14 0.22 1.34; Ni 4.60 9.05 2.49; Ni 6.58 7.73 2.49"}}, {"copies": 16, "per_nm²": 16.1, "each_further_copy_eV": {"rev-vdW-DF2": 0.3, "r²SCAN+rVV10": 0.39, "optB88-vdW": 0.3, "RPBE": 0.3, "range": "0.09 eV, 28% of their mean size (0.09 eV without RPBE)", "signs": "agree"}, "mean_of_all_copies_eV": {"rev-vdW-DF2": -0.11, "r²SCAN+rVV10": -0.02, "optB88-vdW": -0.13, "RPBE": -0.21}, "in_rev-vdW-DF2": {"copies_by_their_bonds": {"Ni to 4 Al": 11, "Ni to 1 Al": 3, "Ni to 3 Al": 2}, "bonds_to_the_slab_Å": {"Ni–Al": "2.31 to 2.95"}, "to_the_nearest_other_copy_Å": "2.32 to 2.76", "contacts_of_bonding_length_between_copies": {"Ni–Ni": 27}, "mean_bader_charge_e": -0.74, "work_function_eV": 4.96, "moment_of_the_cell_μB": 1.83, "largest_move_of_a_slab_atom_Å": 0.22, "the_last_copy_is_bonded": "Ni to 4 Al", "the_last_copy's_wavenumbers_cm-1": "146 150 167", "structure_Å": "Ni 5.57 3.09 1.35; Ni 7.17 5.76 1.38; Ni -1.46 7.98 1.38; Ni 4.13 0.61 1.34; Ni 2.03 0.59 2.51; Ni 3.51 2.57 2.51; Ni 3.16 4.73 1.34; Ni 6.68 8.51 2.05; Ni 4.81 7.10 1.36; Ni 4.46 9.20 2.55; Ni -0.27 1.19 2.05; Ni 1.47 2.66 1.39; Ni 2.42 8.81 1.31; Ni 7.88 1.69 1.36; Ni -0.78 3.91 1.35; Ni 0.81 6.41 1.34"}}, {"copies": 20, "per_nm²": 20.1, "each_further_copy_eV": {"rev-vdW-DF2": 0.21, "r²SCAN+rVV10": 0.21, "optB88-vdW": 0.22, "RPBE": 0.2, "range": "0.02 eV, 10% of their mean size (0.01 eV without RPBE)", "signs": "agree"}, "mean_of_all_copies_eV": {"rev-vdW-DF2": -0.05, "r²SCAN+rVV10": 0.03, "optB88-vdW": -0.06, "RPBE": -0.13}, "in_rev-vdW-DF2": {"copies_by_their_bonds": {"Ni to 4 Al": 8, "Ni to 1 Al": 7, "Ni to 4 Al and 1 Ni": 3, "Ni to 3 Al": 2}, "bonds_to_the_slab_Å": {"Ni–Al": "2.33 to 2.90", "Ni–Ni": "2.58 to 2.77"}, "to_the_nearest_other_copy_Å": "2.30 to 2.68", "contacts_of_bonding_length_between_copies": {"Ni–Ni": 51}, "mean_bader_charge_e": -0.58, "work_function_eV": 4.93, "moment_of_the_cell_μB": 4.6, "largest_move_of_a_slab_atom_Å": 0.33, "the_last_copy_is_bonded": "Ni to 1 Al", "the_last_copy's_wavenumbers_cm-1": "140 151 186", "structure_Å": "Ni 4.01 0.61 1.42; Ni 7.16 5.62 1.36; Ni 2.37 8.91 1.39; Ni -0.92 3.96 1.11; Ni 0.84 6.47 1.37; Ni 8.05 1.46 1.40; Ni 4.92 7.13 1.42; Ni 1.61 2.52 1.19; Ni -1.25 8.02 1.43; Ni 5.81 2.05 2.04; Ni 5.29 4.29 2.09; Ni 1.83 0.48 2.51; Ni 10.14 -0.01 1.44; Ni 3.03 4.88 1.45; Ni 7.13 7.72 2.55; Ni 3.50 2.70 2.61; Ni 0.91 4.36 2.59; Ni -0.31 2.14 2.57; Ni -1.20 5.85 2.57; Ni 7.65 3.57 2.60"}}, {"copies": 23, "per_nm²": 23.1, "each_further_copy_eV": {"rev-vdW-DF2": 0.16, "r²SCAN+rVV10": 0.14, "optB88-vdW": 0.17, "RPBE": 0.17, "range": "0.03 eV, 19% of their mean size (0.03 eV without RPBE)", "signs": "agree"}, "mean_of_all_copies_eV": {"rev-vdW-DF2": -0.02, "r²SCAN+rVV10": 0.04, "optB88-vdW": -0.03, "RPBE": -0.09}, "in_rev-vdW-DF2": {"copies_by_their_bonds": {"Ni to 1 Al": 11, "Ni to 4 Al": 6, "Ni to 4 Al and 1 Ni": 4, "Ni to 3 Al": 2}, "bonds_to_the_slab_Å": {"Ni–Al": "2.34 to 2.79", "Ni–Ni": "2.67 to 2.74"}, "to_the_nearest_other_copy_Å": "2.30 to 2.42", "contacts_of_bonding_length_between_copies": {"Ni–Ni": 66}, "mean_bader_charge_e": -0.49, "work_function_eV": 4.91, "moment_of_the_cell_μB": 6.72, "largest_move_of_a_slab_atom_Å": 0.21, "the_last_copy_is_bonded": "Ni to 4 Al and 1 Ni", "the_last_copy's_wavenumbers_cm-1": "174 187 199", "structure_Å": "Ni 2.96 4.73 1.40; Ni 5.63 7.36 1.94; Ni 3.40 6.92 2.29; Ni 7.63 3.47 2.70; Ni 3.60 2.79 2.61; Ni 6.26 1.29 2.67; Ni 4.24 9.27 2.57; Ni -2.39 7.83 1.91; Ni 0.93 4.31 2.67; Ni 1.05 6.41 1.47; Ni -1.02 5.92 2.56; Ni 4.24 0.86 1.39; Ni -0.91 3.92 1.20; Ni 1.54 2.45 1.29; Ni 8.10 1.67 1.20; Ni 2.17 8.78 1.46; Ni 0.01 0.09 1.46; Ni 2.18 0.52 2.58; Ni -0.45 2.12 2.70; Ni -0.17 8.27 2.32; Ni 5.02 5.07 2.58; Ni 7.19 5.50 1.46; Ni 5.65 3.14 1.28"}}], "denser_layers": "The search stopped at our limit of 24 copies a nm². The last rows may lie past any real saturation.", "unevenness": "In rev-vdW-DF2 these counts lie above patches of a thinner and a denser layer: 14 (0.35 eV a cell), 16 (0.45 eV a cell). Either the copies gather into islands, or the cell or the search missed a lower arrangement.", "whether_the_methods_agree_on_further_copies": {"margin_eV": 0.05, "on_each_member's_sign": {"agree": 9, "disagree": 0, "too_close_to_tell": 1}, "on_each_pair's_order": {"agree": 37, "disagree": 1, "too_close_to_tell": 7}}, "doubts": ["Some of these results are doubtful; see the notes after them."], "notes_on_the_results": {"doubts": ["The layer of 1 has a moment in r²SCAN+rVV10 that differs from rev-vdW-DF2's by over 2 μB, so that energy may include the slab's own magnetism.", "The layer of 4 has a moment in r²SCAN+rVV10 that differs from rev-vdW-DF2's by over 2 μB, so that energy may include the slab's own magnetism.", "The layer of 4 had the program's warning on its electronic state: unconfirmed state.", "The layer of 6 has a moment in r²SCAN+rVV10 that differs from rev-vdW-DF2's by over 2 μB, so that energy may include the slab's own magnetism.", "The layer of 6 had the program's warning on its electronic state: unconfirmed state.", "The layer of 8 has a moment in r²SCAN+rVV10 that differs from rev-vdW-DF2's by over 2 μB, so that energy may include the slab's own magnetism.", "The layer of 8 had the program's warning on its electronic state: unconfirmed state.", "The layer of 10 has a moment in r²SCAN+rVV10 that differs from rev-vdW-DF2's by over 2 μB, so that energy may include the slab's own magnetism.", "The layer of 12 has a moment in r²SCAN+rVV10 that differs from rev-vdW-DF2's by over 2 μB, so that energy may include the slab's own magnetism.", "The layer of 14 has a moment in r²SCAN+rVV10 that differs from rev-vdW-DF2's by over 2 μB, so that energy may include the slab's own magnetism.", "The layer of 16 has a moment in r²SCAN+rVV10 that differs from rev-vdW-DF2's by over 2 μB, so that energy may include the slab's own magnetism.", "The layer of 20 has a moment in r²SCAN+rVV10 that differs from rev-vdW-DF2's by over 2 μB, so that energy may include the slab's own magnetism.", "The layer of 20 had the program's warning on its electronic state: unconfirmed state.", "The layer of 23 has a moment in r²SCAN+rVV10 that differs from rev-vdW-DF2's by over 2 μB, so that energy may include the slab's own magnetism."]}, "run_times": ["a search for a fragment's layers with the learned potential PET-MAD (107 atoms): 1,116 s on 16 vCPUs (Intel Xeon).", "anneals by molecular dynamics, and relaxations with a learned potential, and not DFT, 10 runs (85 to 107 atoms): 97 to 122 s each on one shared H100.", "relaxations with a learned potential, and not DFT, 10 runs (85 to 107 atoms): 1 to 2 s each on one shared H100.", "rev-vdW-DF2 relaxation of a slab in our DFT code, 36 runs (84 to 107 atoms): 53 to 436 s each on 16 vCPUs (AMD EPYC, Intel Xeon).", "rev-vdW-DF2 single point on a slab in our DFT code, with a search for lower electronic states, 10 runs (84 to 100 atoms): 25 to 761 s each on 16 vCPUs (AMD EPYC, Intel Xeon).", "r²SCAN+rVV10 single point on a slab in our DFT code, with a search for lower electronic states, 15 runs (84 to 100 atoms): 104 to 5,863 s each on 16 vCPUs (AMD EPYC, Intel Xeon).", "optB88-vdW single point on a slab in our DFT code, with a search for lower electronic states, 9 runs (84 to 100 atoms): 37 to 609 s each on 16 vCPUs (AMD EPYC, Intel Xeon).", "RPBE single point on a slab in our DFT code, with a search for lower electronic states, 9 runs (84 to 100 atoms): 28 to 422 s each on 16 vCPUs (AMD EPYC, Intel Xeon).", "rev-vdW-DF2 force constants of an adsorbate by finite differences in our DFT code, 10 runs (85 to 107 atoms): 64 to 598 s each on 16 vCPUs (AMD EPYC, Intel Xeon).", "rev-vdW-DF2 single point on a slab in our DFT code, with a search for lower electronic states, 2 runs (104 to 107 atoms): 224 to 1,106 s each on 32 vCPUs (Intel Xeon).", "r²SCAN+rVV10 single point on a slab in our DFT code, with a search for lower electronic states, 2 runs (104 to 107 atoms): 1,463 to 1,645 s each on 32 vCPUs (Intel Xeon).", "optB88-vdW single point on a slab in our DFT code, with a search for lower electronic states, 2 runs (104 to 107 atoms): 163 to 196 s each on 32 vCPUs (AMD EPYC).", "RPBE single point on a slab in our DFT code, with a search for lower electronic states, 2 runs (104 to 107 atoms): 102 to 499 s each on 32 vCPUs (AMD EPYC, Intel Xeon)."]}